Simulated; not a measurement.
{"formula": "CuScW2O8", "space_group": "P-1", "property": "lattice thermal conductivity", "of": {"temperature_K": 600}, "method": {"name": "the phonons' Boltzmann equation by relaxation times, with three-phonon and isotope scattering, and wave-like tunnelling between branches, on forces from r²SCAN", "program": "The DFT code and phono3py 4.13, with our own scripts for the force constants", "known_error": "In our tests near 300 K, some in PBEsol, crystals that were too anharmonic for this method or had imaginary modes came out at 0.3 to 4 times the measured value."}, "notes": ["The crystal is taken as perfectly ordered, and any mixing of its elements on one kind of site, as in a solid solution, would usually lower the conductivity, and greatly if their masses differ widely.", "The values leave out spin–orbit coupling.", "The remaining notes are on the crystal's structure and ground state.", "r²SCAN binds monovalent Cu in oxides too weakly against divalent Cu and the metal, by about 0.1 eV for each Cu atom in our test against measurement. So it makes Cu₂O unstable against CuO and Cu, though the real one is stable.", "r²SCAN puts Cu's and Ag's filled d levels too high, so such a compound's gap is typically 0.8 to 1.5 eV too narrow, and can close."], "caution": "Some of these results are doubtful; see the notes after them.", "values": {"conductivity_W_per_m_K": null}, "structure": {"cell": {"a": 4.983, "b": 5.815, "c": 5.874, "alpha": 69.3, "beta": 65.46, "gamma": 89.54}, "sites": [["Cu", "1a", 0, 0, 0], ["Sc", "1e", 0.5, 0.5, 0], ["W", "2i", 0.2581, 0.8197, 0.4863], ["O", "2i", 0.1678, 0.1767, 0.2967], ["O", "2i", 0.2521, 0.6954, 0.251], ["O", "2i", 0.2784, 0.5617, 0.7531], ["O", "2i", 0.343, 0.0324, 0.7026]], "relaxed_in": "r²SCAN", "starting_structure": "a calculated one from the Alexandria database"}, "ground_state": {"method": "r²SCAN", "program": "dft", "energy_above_hull_meV_per_atom": 28, "magnetic_order": "none"}, "notes_on_the_results": {"notes": ["The conductivity isn't settled, since the fitted force constants give imaginary phonons, among them one of 18i cm⁻¹ at Γ, with 88% of its kinetic energy on Cu, so the crystal may be unstable at 0 K in this method, though the error from the fit or the k-points can be as large in a soft mode.", "With the imaginary modes simply left out, phono3py gives 1.9 W/(m K) at 600 K, as a mean over directions, with principal values from 1.6 to 2.2. That is by relaxation times and tunnelling, and without four-phonon scattering. It may be far off, and counts as no value. In our test in DFT, five real crystals with modes of up to 110i cm⁻¹ came out at 0.3 to 1.9 times their measured conductivities.", "In its harmonic spectrum, by frozen waves, a mode at Γ or on the zone's boundary is too soft, beside the calculation's noise, to be sure of its frequency or that it's real.", "The remaining notes are on the crystal's structure and ground state.", "Another structure of this formula, one from the Materials Project in space group C2/c, lies 26 meV per atom below the crystal."]}, "run_times": {"this_property": ["Drawing of randomly displaced supercells: 2 s on 4 vCPUs (AMD EPYC).", "r²SCAN single point, 110 runs: from 7 s (48 atoms, 12 k-points) to 25 s (60 atoms, 16 k-points) on 16 vCPUs (AMD EPYC), summing to 25 min.", "r²SCAN single point, 36 runs (36 atoms): from 23 s (12 k-points) to 39 s (18 k-points) on 4 vCPUs (AMD EPYC), summing to 19 min.", "r²SCAN DFPT permittivity and Born charges with their ground state (12 atoms, 180 k-points, further k-points of its own for the field's response): 35 s on 16 vCPUs (AMD EPYC).", "phono3py, harmonic phonons, after a fit of force constants to given forces (12 atoms, 729 q-points): 3.4 min on 16 vCPUs (AMD EPYC).", "phono3py, phonon Boltzmann transport by relaxation times with three-phonon scattering, after a fit of force constants to given forces (12 atoms, 729 q-points): 9.2 min on 16 vCPUs (AMD EPYC).", "Together these used 11 vCPU-hours."]}}